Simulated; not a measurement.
{"formula": "LaRuRh2B", "space_group": "P4/mmm", "property": "relaxed structure and formation energy", "method": {"name": "r²SCAN", "program": "dft", "known_error": "On alloys and other crystals with few anions or none in our tests, it missed measured formation enthalpies by 0.05 eV per atom and volumes by 1.5% on average. Its competing phases and elements may have used any of our builds. Put on one zero, their energies agreed within 0.13 meV per atom in nine of ten, but about one magnetic run in fifty ended in another state."}, "notes": ["A learned potential took the relaxation's first steps, and DFT finished it. No distortion of lower symmetry was looked for, except any that an order of spins or orbitals brings, so the crystal may be unstable against one.", "The hull is built from a list of measured and predicted phases of these elements, in the same method. Most of those were relaxed by a learned potential and then loosely by DFT, which in a few left the potential's cell as it was.", "In our tests the cohesive energies of 22 transition metals missed by 0.4 eV per atom on average, and a compound carries its elements' errors in proportion.", "The states at the Fermi level are averaged over about 0.1 eV.", "Our list of phases has no other structure of this formula, so none was compared."], "structure": {"cell": {"a": 4.246, "c": 4.278}, "sites": [["La", "1a", 0, 0, 0], ["Ru", "1c", 0.5, 0.5, 0], ["Rh", "2e", 0, 0.5, 0.5], ["B", "1d", 0.5, 0.5, 0.5]], "relaxed_in": "r²SCAN", "before_relaxation": {"source": "a calculated one from the Alexandria database", "space_group": "P4/mmm", "cell": {"a": 4.277, "c": 4.294}, "sites": [["La", "1a", 0, 0, 0], ["Ru", "1c", 0.5, 0.5, 0], ["Rh", "2e", 0, 0.5, 0.5], ["B", "1d", 0.5, 0.5, 0.5]]}}, "values": {"formation_energy_eV_per_atom": -0.527, "energy_above_hull_meV_per_atom": 104, "cohesive_energy_eV_per_atom": 5.99, "band_gap_eV": 0.0, "states_at_fermi_level_per_eV_per_atom": 0.68, "unenhanced_sommerfeld_coefficient_mJ_per_K2_per_mol_of_atoms": 1.61, "density_g_per_cm3": 9.83, "volume_Å3_per_atom": 15.42, "magnetic_order": "none", "dimensions_of_bonding": 3, "is_polar": false, "nearest_neighbours_Å": {"Rh–B": 2.12, "Ru–B": 2.14, "La–Ru": 3.0}, "neighbours": {"La": "4 Ru at 3.00 Å and 8 Rh at 3.01 Å [cuboctahedron]", "Ru": "2 B at 2.14 Å (180° apart), 4 La at 3.00 Å and 8 Rh at 3.01 Å", "Rh": "2 B at 2.12 Å (180° apart), 4 Rh at 3.00 Å, 4 La at 3.01 Å and 4 Ru at 3.01 Å", "B": "4 Rh at 2.12 Å and 2 Ru at 2.14 Å [BRh₄Ru₂ octahedron]"}, "lowest_mixture_of_other_formulas": [{"formula": "La2Ru2Rh3B4", "space_group": "Fmmm", "share_of_atoms": 0.44, "formation_energy_eV_per_atom": -0.702, "structure_is_from": "our own calculations"}, {"formula": "LaRh2", "space_group": "Fd-3m", "share_of_atoms": 0.24, "formation_energy_eV_per_atom": -0.731, "structure_is_from": "the Materials Project"}, {"formula": "LaRh3B", "space_group": "Pm-3m", "share_of_atoms": 0.2, "formation_energy_eV_per_atom": -0.733, "structure_is_from": "the Materials Project"}, {"formula": "Ru", "share_of_atoms": 0.12}], "energy_above_that_mixture_meV_per_atom": 104}, "notes_on_the_results": {"notes": ["The formation energy is relative to double hcp La, hcp Ru, fcc Rh and α-rhombohedral B.", "Weak moments appear on a coarse mesh of k-points, but not on the finest."]}, "run_times": {"relaxation_and_ground_state": ["The learned potential PET-MAD, first guess at the structure, which DFT may not use (5 atoms): 10 s on 4 vCPUs (AMD EPYC).", "r²SCAN single point, 13 runs: from 5 s (5 atoms, 392 k-points, light settings) to 51 s (10 atoms, 216 k-points, spin-polarised, light settings) on 4 vCPUs (Intel Xeon), summing to 4.3 min.", "r²SCAN relaxation, 3 runs (5 atoms, 4 steps): from 20 s (1,024 k-points) to 29 s (432 k-points, spin-polarised) on 4 vCPUs (Intel Xeon), summing to 70 s.", "r²SCAN single point with band energies (5 atoms, 588 k-points, bands at 250 k-points): 14 s on 4 vCPUs (Intel Xeon).", "Together these used 23 vCPU-minutes."]}}